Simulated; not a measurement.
{"formula": "NiCu", "space_group": "Pmmn", "property": "Bader charges", "method": {"name": "r²SCAN, with Bader's analysis of the density", "program": "our DFT code", "known_error": "In our tests on over 100 crystals, our DFT code's and VASP's mean charges of an element differed by 0.01 e in the median, and by about 0.3 e at most, in perchlorates, where our DFT code's match a calculation with all the electrons."}, "notes": ["A Bader charge is not an oxidation state: in a salt it's usually smaller, and in an alloy it also counts how the atoms share the space.", "Our own script averages the atoms' charges, and gives any maximum of the density on a bond between two like atoms of a non-metal or metalloid to those atoms.", "Electrons between the atoms, as in an electride, count as an atom's unless the density has a maximum there.", "The remaining notes are on the crystal's structure and ground state.", "r²SCAN can give a metal moments that are too large, or that the real one lacks, and can choose the wrong order."], "caution": "The crystal's structure or ground state is in some doubt; see the notes after the results.", "values": {"mean_charges_e": {"Ni": -0.04, "Cu": 0.04}, "mean_basin_volumes_Å3": {"Ni": 11.1, "Cu": 10.8}}, "structure": {"origin_choice": 2, "cell": {"a": 2.483, "b": 4.08, "c": 4.314}, "sites": [["Ni", "2a", 0.25, 0.25, 0.0724], ["Cu", "2b", 0.25, 0.75, 0.4207]], "relaxed_in": "r²SCAN", "starting_structure": "a calculated one from the Alexandria database"}, "ground_state": {"method": "r²SCAN", "program": "our DFT code", "energy_above_hull_meV_per_atom": 62, "magnetic_order": "ferromagnetic", "kind_of_order_is_decided_in_this_method": false}, "notes_on_the_results": {"notes": ["The remaining notes are on the crystal's structure and ground state.", "Another structure of this formula, one from the Materials Project in space group R-3m, lies 23 meV per atom below the crystal.", "The magnetic order is undecided, since the lowest states are too close to rank with confidence."]}, "run_times": {"this_property": ["Our DFT code, r²SCAN single point with Bader charges (4 atoms, 4,800 k-points, spin-polarised): 49 s on 16 vCPUs (AMD EPYC)."]}}